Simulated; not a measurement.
{"formula": "Lu3IrO7", "space_group": "P2_1/m", "property": "infrared spectrum", "method": {"name": "r²SCAN, from the harmonic vibrations at Γ and the Born charges, with those charges from Berry phases, and with the electronic permittivity in HSE06", "program": "dft", "known_error": "In our tests of r²SCAN on 200 measured infrared and Raman lines of 41 crystals, half of the frequencies were within 1.6% and nine in ten within 7%, soft ones worst, but no intensity was compared with a measurement; none of those tests was on a magnet."}, "notes": ["In our tests HSE06's electronic permittivity was 5% below the measured one in MnO, and 7 to 25% below PBEsol+U's in four oxides.", "By symmetry, the optical modes are 16Ag + 11Bg, seen in Raman spectra alone; and 16Au + 20Bu, seen in infrared spectra alone.", "Only a few kinds of bond are examined in naming a mode's motion, so it may also stretch others.", "The lines are at their harmonic, transverse frequencies, and a negative one is imaginary. Stability away from Γ wasn't calculated. Intensities are areas, averaged over directions and for a mole of the formula as it's written. A relative one has the largest as 100, and is null where symmetry forbids the line. Brackets give the direction of the field that is absorbed. Only the main shares of the kinetic energy are given.", "The values leave out spin–orbit coupling.", "The remaining notes are on the crystal's structure and ground state.", "The magnetic orders were compared without spin–orbit coupling, which is strong on Ir, and can change which is lowest.", "r²SCAN can choose the wrong magnetic order, or give one to a crystal that really has none."], "caution": "Some of these results are doubtful; see the notes after them.", "structure": {"cell": {"a": 6.183, "b": 7.213, "c": 6.373, "beta": 109.15}, "sites": [["Lu", "2a", 0, 0, 0], ["Lu", "2e", 0.0655, 0.25, 0.5127], ["Lu", "2e", 0.5134, 0.25, 0.0568], ["Ir", "2d", 0.5, 0, 0.5], ["O", "2e", 0.146, 0.25, 0.872], ["O", "2e", 0.4047, 0.25, 0.3895], ["O", "2e", 0.8931, 0.25, 0.16], ["O", "4f", 0.1861, 0.539, 0.4603], ["O", "4f", 0.4164, 0.5346, 0.1698]], "relaxed_in": "r²SCAN", "starting_structure": "a guess, made by putting other elements into another crystal's structure, and relaxing or resizing it with learned potentials"}, "values": {"infrared_active_lines": 36, "strongest_line_cm-1": null, "as_calculated_for_the_unstable_structure": {"strongest_line_cm-1": 661, "its_intensity_km_per_mol": 1370, "total_intensity_km_per_mol": 10983, "highest_polar_longitudinal_frequency_cm-1": 788, "lines": [{"frequency_cm-1": -58, "symmetry": "Au (∥ b)", "relative_intensity": 0, "raman_active": false, "kinetic_energy": "Lu 91%"}, {"frequency_cm-1": -46, "symmetry": "Bu (⊥ b)", "relative_intensity": 26, "raman_active": false, "kinetic_energy": "Lu 79%"}, {"frequency_cm-1": 74, "symmetry": "Bu (⊥ b)", "relative_intensity": 0, "raman_active": false, "kinetic_energy": "Lu 73%, Ir 21%"}, {"frequency_cm-1": 90, "symmetry": "Au (∥ b)", "relative_intensity": 1, "raman_active": false, "kinetic_energy": "Lu 87%"}, {"frequency_cm-1": 93, "symmetry": "Au (∥ b)", "relative_intensity": 0, "raman_active": false, "kinetic_energy": "Lu 94%"}, {"frequency_cm-1": 96, "symmetry": "Ag", "relative_intensity": null, "raman_active": true, "kinetic_energy": "Lu 96%"}, {"frequency_cm-1": 99, "symmetry": "Au (∥ b)", "relative_intensity": 1, "raman_active": false, "kinetic_energy": "Lu 88%"}, {"frequency_cm-1": 110, "symmetry": "Bu (⊥ b)", "relative_intensity": 13, "raman_active": false, "kinetic_energy": "Lu 83%"}, {"frequency_cm-1": 114, "symmetry": "Bg", "relative_intensity": null, "raman_active": true, "kinetic_energy": "O 62%, Lu 38%"}, {"frequency_cm-1": 116, "symmetry": "Ag", "relative_intensity": null, "raman_active": true, "kinetic_energy": "Lu 81%, O 19%"}, {"frequency_cm-1": 125, "symmetry": "Ag", "relative_intensity": null, "raman_active": true, "kinetic_energy": "Lu 97%"}, {"frequency_cm-1": 136, "symmetry": "Au (∥ b)", "relative_intensity": 2, "raman_active": false, "kinetic_energy": "Ir 62%, Lu 27%"}, {"frequency_cm-1": 139, "symmetry": "Bu (⊥ b)", "relative_intensity": 15, "raman_active": false, "kinetic_energy": "Lu 58%, Ir 26%, O 16%"}, {"frequency_cm-1": 141, "symmetry": "Ag", "relative_intensity": null, "raman_active": true, "kinetic_energy": "O 63%, Lu 37%"}, {"frequency_cm-1": 146, "symmetry": "Au (∥ b)", "relative_intensity": 3, "raman_active": false, "kinetic_energy": "Ir 59%, O 21%, Lu 19%"}, {"frequency_cm-1": 152, "symmetry": "Au (∥ b)", "relative_intensity": 0, "raman_active": false, "kinetic_energy": "Ir 68%, O 21%"}, {"frequency_cm-1": 167, "symmetry": "Bu (⊥ b)", "relative_intensity": 19, "raman_active": false, "kinetic_energy": "Lu 79%, O 16%"}, {"frequency_cm-1": 168, "symmetry": "Bg", "relative_intensity": null, "raman_active": true, "kinetic_energy": "Lu 93%"}, {"frequency_cm-1": 169, "symmetry": "Bg", "relative_intensity": null, "raman_active": true, "kinetic_energy": "Lu 65%, O 35%"}, {"frequency_cm-1": 171, "symmetry": "Bu (⊥ b)", "relative_intensity": 7, "raman_active": false, "kinetic_energy": "Lu 86%"}, {"frequency_cm-1": 176, "symmetry": "Ag", "relative_intensity": null, "raman_active": true, "kinetic_energy": "Lu 78%, O 22%"}, {"frequency_cm-1": 185, "symmetry": "Bu (⊥ b)", "relative_intensity": 8, "raman_active": false, "kinetic_energy": "Lu 64%, Ir 25%"}, {"frequency_cm-1": 206, "symmetry": "Au (∥ b)", "relative_intensity": 2, "raman_active": false, "kinetic_energy": "O 82%"}, {"frequency_cm-1": 224, "symmetry": "Bu (⊥ b)", "relative_intensity": 0, "raman_active": false, "kinetic_energy": "Ir 93%"}, {"frequency_cm-1": 235, "symmetry": "Ag", "relative_intensity": null, "raman_active": true, "kinetic_energy": "O 98%"}, {"frequency_cm-1": 279, "symmetry": "Au (∥ b)", "relative_intensity": 100, "raman_active": false, "kinetic_energy": "O 91%"}, {"frequency_cm-1": 280, "symmetry": "Bu (⊥ b)", "relative_intensity": 87, "raman_active": false, "kinetic_energy": "O 70%, Lu 24%"}, {"frequency_cm-1": 293, "symmetry": "Bu (⊥ b)", "relative_intensity": 70, "raman_active": false, "kinetic_energy": "O 74%"}, {"frequency_cm-1": 308, "symmetry": "Bu (⊥ b)", "relative_intensity": 8, "raman_active": false, "kinetic_energy": "O 96%"}, {"frequency_cm-1": 320, "symmetry": "Ag", "relative_intensity": null, "raman_active": true, "kinetic_energy": "O 99%"}, {"frequency_cm-1": 321, "symmetry": "Bg", "relative_intensity": null, "raman_active": true, "kinetic_energy": "O 99%"}, {"frequency_cm-1": 329, "symmetry": "Au (∥ b)", "relative_intensity": 0, "raman_active": false, "kinetic_energy": "O 79%, Ir 18%"}, {"frequency_cm-1": 343, "symmetry": "Bg", "relative_intensity": null, "raman_active": true, "kinetic_energy": "O 100%"}, {"frequency_cm-1": 343, "symmetry": "Ag", "relative_intensity": null, "raman_active": true, "kinetic_energy": "O 96%"}, {"frequency_cm-1": 350, "symmetry": "Au (∥ b)", "relative_intensity": 0, "raman_active": false, "kinetic_energy": "O 90%"}, {"frequency_cm-1": 364, "symmetry": "Bu (⊥ b)", "relative_intensity": 11, "raman_active": false, "kinetic_energy": "O 87%"}, {"frequency_cm-1": 370, "symmetry": "Ag", "relative_intensity": null, "raman_active": true, "kinetic_energy": "O 99%"}, {"frequency_cm-1": 384, "symmetry": "Bg", "relative_intensity": null, "raman_active": true, "kinetic_energy": "O 100%"}, {"frequency_cm-1": 384, "symmetry": "Au (∥ b)", "relative_intensity": 13, "raman_active": false, "kinetic_energy": "O 96%"}, {"frequency_cm-1": 389, "symmetry": "Bu (⊥ b)", "relative_intensity": 35, "raman_active": false, "kinetic_energy": "O 94%"}, {"frequency_cm-1": 392, "symmetry": "Bg", "relative_intensity": null, "raman_active": true, "kinetic_energy": "O 100%"}, {"frequency_cm-1": 413, "symmetry": "Au (∥ b)", "relative_intensity": 22, "raman_active": false, "kinetic_energy": "O 93%"}, {"frequency_cm-1": 418, "symmetry": "Ag", "relative_intensity": null, "raman_active": true, "kinetic_energy": "O 99%"}, {"frequency_cm-1": 434, "symmetry": "Ag", "relative_intensity": null, "raman_active": true, "kinetic_energy": "O 99%"}, {"frequency_cm-1": 437, "symmetry": "Bu (⊥ b)", "relative_intensity": 29, "raman_active": false, "kinetic_energy": "O 98%"}, {"frequency_cm-1": 448, "symmetry": "Bu (⊥ b)", "relative_intensity": 55, "raman_active": false, "kinetic_energy": "O 97%"}, {"frequency_cm-1": 463, "symmetry": "Bg", "relative_intensity": null, "raman_active": true, "kinetic_energy": "O 98%"}, {"frequency_cm-1": 490, "symmetry": "Bu (⊥ b)", "relative_intensity": 23, "raman_active": false, "kinetic_energy": "O 98%"}, {"frequency_cm-1": 495, "symmetry": "Ag", "relative_intensity": null, "raman_active": true, "kinetic_energy": "O 99%"}, {"frequency_cm-1": 512, "symmetry": "Ag", "relative_intensity": null, "raman_active": true, "kinetic_energy": "O 100%"}, {"frequency_cm-1": 526, "symmetry": "Bu (⊥ b)", "relative_intensity": 49, "raman_active": false, "kinetic_energy": "O 95%"}, {"frequency_cm-1": 534, "symmetry": "Au (∥ b)", "relative_intensity": 5, "raman_active": false, "kinetic_energy": "O 94%", "motion": "stretches Ir–O"}, {"frequency_cm-1": 561, "symmetry": "Ag", "relative_intensity": null, "raman_active": true, "kinetic_energy": "O 100%"}, {"frequency_cm-1": 565, "symmetry": "Bu (⊥ b)", "relative_intensity": 8, "raman_active": false, "kinetic_energy": "O 88%"}, {"frequency_cm-1": 608, "symmetry": "Bu (⊥ b)", "relative_intensity": 16, "raman_active": false, "kinetic_energy": "O 98%"}, {"frequency_cm-1": 622, "symmetry": "Au (∥ b)", "relative_intensity": 26, "raman_active": false, "kinetic_energy": "O 91%", "motion": "stretches Ir–O"}, {"frequency_cm-1": 625, "symmetry": "Bg", "relative_intensity": null, "raman_active": true, "kinetic_energy": "O 100%", "motion": "stretches Ir–O"}, {"frequency_cm-1": 661, "symmetry": "Bu (⊥ b)", "relative_intensity": 100, "raman_active": false, "kinetic_energy": "O 93%", "motion": "stretches Ir–O"}, {"frequency_cm-1": 663, "symmetry": "Ag", "relative_intensity": null, "raman_active": true, "kinetic_energy": "O 100%", "motion": "stretches Ir–O"}, {"frequency_cm-1": 717, "symmetry": "Bg", "relative_intensity": null, "raman_active": true, "kinetic_energy": "O 100%", "motion": "stretches Ir–O"}, {"frequency_cm-1": 737, "symmetry": "Au (∥ b)", "relative_intensity": 47, "raman_active": false, "kinetic_energy": "O 96%", "motion": "stretches Ir–O"}, {"frequency_cm-1": 781, "symmetry": "Ag", "relative_intensity": null, "raman_active": true, "kinetic_energy": "O 100%", "motion": "stretches Ir–O"}, {"frequency_cm-1": 812, "symmetry": "Bg", "relative_intensity": null, "raman_active": true, "kinetic_energy": "O 100%", "motion": "stretches Ir–O"}]}}, "ground_state": {"method": "r²SCAN", "program": "dft", "energy_above_hull_meV_per_atom": 33, "magnetic_order": "antiferromagnetic"}, "notes_on_the_results": {"notes": ["The second strongest line, at 279 cm⁻¹, is 100% as strong as the strongest, so a small error could make them change places. No line or strength counts as a value, since the structure is unstable.", "The Born charges, as means over directions and each element's atoms, are 4.09 for Lu, 5.48 for Ir and −2.54 for O. A line's dipole needn't follow from the mean Born charges, since their principal values run from 3.14 to 5.34 for Lu, from 3.60 to 6.81 for Ir and from −4.50 to −0.77 for O.", "An imaginary frequency means that in r²SCAN the crystal would distort along that vibration. Moving the atoms along the vibration at 58i cm⁻¹ would lower the space group to P2_1.", "The remaining notes are on the crystal's structure and ground state.", "The crystal's relaxation began in space group Cmcm with 22 atoms in the primitive cell, and didn't keep that symmetry.", "The pattern of the opposed spins is in doubt, since the order that was lowest in rougher runs seems to lack a change of structure by which the ground state gained.", "Against the structure on which the magnetic orders were first compared, the lowest one's relaxation strains the crystal by up to 1.9% and shifts atoms by up to 0.16 Å.", "The ground state's band edges weren't searched for again with spin–orbit coupling, so its gap with that may be too wide.", "Without a U, the gap in r²SCAN of a compound with moments on an open d shell can be several times too narrow.", "By the formula's charges, its Ir has four 5d electrons, and in an octahedron spin–orbit coupling usually leaves such an ion with no moment (J = 0). So the real crystal may well have no moments on Ir, and no order of them. In our tests K₂OsBr₆ and Ba₂YIrO₆ kept their moments even with the coupling, though both are really non-magnetic (Warzanowski et al., doi:10.1103/PhysRevB.108.125120, 2023; and Hammerath et al., arXiv:1707.06027, 2017)."]}, "run_times": {"this_property": ["r²SCAN finite-difference Γ-point phonons with their ground state (44 atoms, 72 k-points, spin-polarised): 3.8 h on 16 vCPUs (AMD EPYC).", "r²SCAN single point with Berry-phase polarisation, 39 runs (44 atoms, 120 k-points, spin-polarised): 12 to 35 min each on 16 vCPUs (AMD EPYC), summing to 18 h.", "HSE06 single point (44 atoms, 16 k-points, spin-polarised): 3.5 min on 16 vCPUs (AMD EPYC).", "HSE06 DFPT permittivity and Born charges with their ground state (44 atoms, 16 k-points, spin-polarised): 2.8 h on 32 vCPUs (AMD EPYC).", "Together these used 431 vCPU-hours."]}}